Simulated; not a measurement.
{"formula": "Cs2K4Cu2O5", "space_group": "C2", "property": "magnetic ordering temperature, exchange couplings and magnons", "method": {"name": "r²SCAN+U (U = 3 eV on Cu) fit to collinear orders' energies, with a classical Monte Carlo", "program": "The DFT code and UppASD 6.0.2", "known_error": "Our tests had too few crystals with such spins to give its error."}, "notes": ["The couplings are from the energies of collinear orders, with the relaxed crystal held. 23 runs were made, in cells of up to 52 atoms. The k-meshes have 8 to 16 points.", "The magnons are from linear spin-wave theory without anisotropy.", "Without a U, this fit gave KCuF₃ five times its measured temperature, so with spins on Cu its temperatures may be far too high.", "The Curie–Weiss temperature is much rougher than an ordering temperature, and can have the wrong sign where couplings compete.", "A coupling's neighbours are the number of such pairs that an atom of its first site has, on average.", "With the same couplings, quantum spins S would have mean-field and Curie–Weiss temperatures (S + 1)/S times as large as these classical ones.", "With a U the couplings and magnons may still be too strong. Classical spins order too low, which can hide that in the temperature.", "The remaining notes are on the crystal's structure and ground state.", "In our tests on ten oxides and oxychlorides of divalent Cu, the gap in r²SCAN with a U missed measured ones by 0.4 eV on average, and was from 1.0 too narrow to 0.4 too wide.", "r²SCAN+U can choose the wrong magnetic order, or give one to a crystal that really has none.", "With a U, an order of the d orbitals can distort a crystal far more than it really does."], "values": {"neel_temperature_K": 2.7, "mean_field_temperature_K": 38, "curie_weiss_temperature_K": 33, "model_keeps_the_order": true, "magnon_bandwidth_meV": 38, "fastest_magnon_speed_km_per_s": 1.5, "slowest_magnon_speed_km_per_s": 0.22, "mean_spins_with_what_they_induce_μB": {"Cu": 1.0}, "chief_couplings": [{"pair": "Cu–Cu", "distance_Å": 3.77, "neighbours": 1, "spins": "parallel", "J_meV": 9.1}, {"pair": "Cu–Cu", "distance_Å": 4.96, "neighbours": 1, "spins": "opposed", "J_meV": -0.13}, {"pair": "Cu–Cu", "distance_Å": 5.95, "neighbours": 1, "spins": "opposed", "J_meV": -0.4}, {"pair": "Cu–Cu", "distance_Å": 6.64, "neighbours": 1, "spins": "opposed", "J_meV": -0.03}, {"pair": "Cu–Cu", "distance_Å": 6.96, "neighbours": 1, "spins": "opposed", "J_meV": -0.05}]}, "structure": {"cell": {"a": 6.961, "b": 11.302, "c": 6.816, "beta": 90.29}, "sites": [["Cs", "4c", 0.1681, 0, 0.2983], ["K", "2a", 0, 0.2672, 0], ["K", "2a", 0, 0.7374, 0], ["K", "2b", 0, 0.2788, 0.5], ["K", "2b", 0, 0.7156, 0.5], ["Cu", "4c", 0.1973, 0.4988, 0.1901], ["O", "2a", 0, 0.5093, 0], ["O", "4c", 0.2029, 0.8586, 0.7177], ["O", "4c", 0.2069, 0.1461, 0.7346]], "relaxed_in": "r²SCAN+U (U = 3 eV on Cu)", "starting_structure": "a calculated one from the Open Quantum Materials Database"}, "ground_state": {"method": "r²SCAN+U", "program": "dft", "energy_above_hull_meV_per_atom": 24, "magnetic_order": "antiferromagnetic"}, "notes_on_the_results": {"notes": ["They are fitted to E = −Σ J e·e over pairs of unit vectors, so a positive J favours parallel spins. There are 16 couplings, out to 7.1 Å, which take in those of longer bonds. Of the couplings, 11 are too small to tell from none, and taken as none. The fit misses the energies by 0.03 meV per spin, where those energies span 9.7 meV per spin.", "All of one atom's couplings add up to: Cu +9.73 meV. In such a sum each counts as positive where it favours this order. In the model, parallel spins lie 0.61 meV per spin above this order, with the structure held.", "In the model this order is stable against every small turn, so no spiral, canting or other order lies lower.", "The remaining notes are on the crystal's structure and ground state.", "The crystal's relaxation began in space group C2/m with 13 atoms in the primitive cell, and didn't keep that symmetry."]}, "run_times": {"this_property": ["r²SCAN+U single point, 23 runs (spin-polarised): from 17 s (26 atoms, 16 k-points) to 87 s (52 atoms, 12 k-points) on 16 vCPUs, summing to 17 min.", "UppASD, classical Heisenberg Monte Carlo temperature scan with the model's ground state and spin waves (4 spins and 10 couplings per cell, supercells of some thousands of spins): 16 s on 16 vCPUs (AMD EPYC).", "Together these used 4.6 vCPU-hours."]}}